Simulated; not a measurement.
{"series": "Wet etching by HCl, with 3 further water molecules: Si(SiH₃)–SiH₃, with OH or F on the centre", "what_changes": "the number of F groups on the centre", "about": "These values are gathered from the members' own records, and the series may have further members that aren't given here. A pair of members is compared in the methods that have both. The methods disagree on it if two put it in opposite orders, each by more than any stated margin, and it's otherwise too close to tell if one is within that margin. Signs are counted likewise. A percentage is null where the mean size is within the margin. Agreement between methods doesn't show that they're right.", "quantities": [{"quantity": "the free-energy barrier at 25 °C, in kJ/mol, as the largest rise from the separate reactants, their complex or an intermediate", "methods_and_checks": ["Each cluster is a free molecule, whose name gives the bond that breaks after a dash, or as atoms 1 and 2 of its SMILES, and one step's rate isn't a film's etch rate. The functionals' values are def2-TZVPD single points by PySCF 2.15.1, in SMD water unless another continuum is named, on B3LYP-D4's structures, which a learned potential proposed, and with B3LYP-D4's vibrations. Any CCSD(T) is Psi4 1.11's DLPNO, with MP2's correction to the basis limit and ωB97M-V's solvation. The separate reactants are the cluster alone, and the etchant with its waters, each at 1 mol/L but for water, which is pure. Every method's barrier is along the path whose top is the lowest found by ωB97M-V, though it may start from a minimum beside that path, and every method's highest free energy is on that same path, which needn't be the lowest by the other methods. These calculations missed their check against measurements. ωB97M-V's barriers are 13 kJ/mol (17%) off on average for molecules in water, and order 49 of 53 clearly different pairs rightly, but its differences are about as far off as the measured ones are large. Against films' etch rates it's 27 kJ/mol (30%) off for Si, Ge and their compounds, and 44 (54%) too low for metals' oxides. It orders only 24 of 35 clear pairs of films rightly, and wrongly makes nitride faster than silica in dilute HF, and Ge slower than Si in H₂O₂.", "The etchant's parts start together, and the cost of bringing them together from a dilute bath is left out."], "members": [{"member": "Si(SiH₃)(OH)₂–SiH₃", "note": "Direct. Its zero leaves out the coming together of Cl⁻ and H₃O⁺ from a dilute bath, whose free energy is +22 kJ/mol by ωB97M-V at 1 mol/L, from three waters round each.", "ωB97M-V": 106.4, "PBE0-D3(BJ)": 108.1, "r²SCAN-D4": 110.4, "LC-ωPBE-D3(BJ)": 119.4, "CCSD(T)": 115.4, "ωB97M-V in C-PCM": 112.9}, {"member": "Si(SiH₃)F₂–SiH₃", "note": "Associative. Its zero leaves out the coming together of Cl⁻ and H₃O⁺ from a dilute bath, whose free energy is +22 kJ/mol by ωB97M-V at 1 mol/L, from three waters round each.", "ωB97M-V": 112.8, "PBE0-D3(BJ)": 119.8, "r²SCAN-D4": 115.9, "LC-ωPBE-D3(BJ)": 125.2, "CCSD(T)": 124.8, "ωB97M-V in C-PCM": 123.6}], "agreement": {"margin": 4.0, "all methods": {"on_each_member's_sign": {"agree": 2, "disagree": 0}, "on_each_pair's_order": {"agree": 1, "disagree": 0}}, "PBE0-D3(BJ) against ωB97M-V": {"on_each_member's_sign": {"agree": 2, "disagree": 0}, "on_each_pair's_order": {"agree": 1, "disagree": 0}, "mean_difference": 4.35, "mean_absolute_difference_as_percent_of_the_mean_size": 4.0, "mean_absolute_difference_in_changes_between_members_as_percent_of_their_mean_size": 82.8}, "r²SCAN-D4 against ωB97M-V": {"on_each_member's_sign": {"agree": 2, "disagree": 0}, "on_each_pair's_order": {"agree": 1, "disagree": 0}, "mean_difference": 3.55, "mean_absolute_difference_as_percent_of_the_mean_size": 3.2, "mean_absolute_difference_in_changes_between_members_as_percent_of_their_mean_size": 14.1}, "LC-ωPBE-D3(BJ) against ωB97M-V": {"on_each_member's_sign": {"agree": 2, "disagree": 0}, "on_each_pair's_order": {"agree": 1, "disagree": 0}, "mean_difference": 12.7, "mean_absolute_difference_as_percent_of_the_mean_size": 11.6, "mean_absolute_difference_in_changes_between_members_as_percent_of_their_mean_size": 9.4}, "CCSD(T) against ωB97M-V": {"on_each_member's_sign": {"agree": 2, "disagree": 0}, "on_each_pair's_order": {"agree": 1, "disagree": 0}, "mean_difference": 10.5, "mean_absolute_difference_as_percent_of_the_mean_size": 9.6, "mean_absolute_difference_in_changes_between_members_as_percent_of_their_mean_size": 46.9}, "ωB97M-V in C-PCM against ωB97M-V": {"on_each_member's_sign": {"agree": 2, "disagree": 0}, "on_each_pair's_order": {"agree": 1, "disagree": 0}, "mean_difference": 8.65, "mean_absolute_difference_as_percent_of_the_mean_size": 7.9, "mean_absolute_difference_in_changes_between_members_as_percent_of_their_mean_size": 67.2}}}, {"quantity": "the path's highest free energy above the separate reactants at 25 °C, in kJ/mol", "methods_and_checks": ["Each cluster is a free molecule, whose name gives the bond that breaks after a dash, or as atoms 1 and 2 of its SMILES, and one step's rate isn't a film's etch rate. The functionals' values are def2-TZVPD single points by PySCF 2.15.1, in SMD water unless another continuum is named, on B3LYP-D4's structures, which a learned potential proposed, and with B3LYP-D4's vibrations. Any CCSD(T) is Psi4 1.11's DLPNO, with MP2's correction to the basis limit and ωB97M-V's solvation. The separate reactants are the cluster alone, and the etchant with its waters, each at 1 mol/L but for water, which is pure. Every method's barrier is along the path whose top is the lowest found by ωB97M-V, though it may start from a minimum beside that path, and every method's highest free energy is on that same path, which needn't be the lowest by the other methods. These calculations missed their check against measurements. ωB97M-V's barriers are 13 kJ/mol (17%) off on average for molecules in water, and order 49 of 53 clearly different pairs rightly, but its differences are about as far off as the measured ones are large. Against films' etch rates it's 27 kJ/mol (30%) off for Si, Ge and their compounds, and 44 (54%) too low for metals' oxides. It orders only 24 of 35 clear pairs of films rightly, and wrongly makes nitride faster than silica in dilute HF, and Ge slower than Si in H₂O₂.", "The etchant's parts start together, and the cost of bringing them together from a dilute bath is left out."], "members": [{"member": "Si(SiH₃)(OH)₂–SiH₃", "ωB97M-V": 106.4, "PBE0-D3(BJ)": 108.1, "r²SCAN-D4": 110.4, "LC-ωPBE-D3(BJ)": 119.4, "CCSD(T)": 115.4, "ωB97M-V in C-PCM": 112.9}, {"member": "Si(SiH₃)F₂–SiH₃", "ωB97M-V": 112.8, "PBE0-D3(BJ)": 119.8, "r²SCAN-D4": 115.9, "LC-ωPBE-D3(BJ)": 125.2, "CCSD(T)": 124.8, "ωB97M-V in C-PCM": 123.6}], "agreement": {"margin": 4.0, "all methods": {"on_each_member's_sign": {"agree": 2, "disagree": 0}, "on_each_pair's_order": {"agree": 1, "disagree": 0}}, "PBE0-D3(BJ) against ωB97M-V": {"on_each_member's_sign": {"agree": 2, "disagree": 0}, "on_each_pair's_order": {"agree": 1, "disagree": 0}, "mean_difference": 4.35, "mean_absolute_difference_as_percent_of_the_mean_size": 4.0, "mean_absolute_difference_in_changes_between_members_as_percent_of_their_mean_size": 82.8}, "r²SCAN-D4 against ωB97M-V": {"on_each_member's_sign": {"agree": 2, "disagree": 0}, "on_each_pair's_order": {"agree": 1, "disagree": 0}, "mean_difference": 3.55, "mean_absolute_difference_as_percent_of_the_mean_size": 3.2, "mean_absolute_difference_in_changes_between_members_as_percent_of_their_mean_size": 14.1}, "LC-ωPBE-D3(BJ) against ωB97M-V": {"on_each_member's_sign": {"agree": 2, "disagree": 0}, "on_each_pair's_order": {"agree": 1, "disagree": 0}, "mean_difference": 12.7, "mean_absolute_difference_as_percent_of_the_mean_size": 11.6, "mean_absolute_difference_in_changes_between_members_as_percent_of_their_mean_size": 9.4}, "CCSD(T) against ωB97M-V": {"on_each_member's_sign": {"agree": 2, "disagree": 0}, "on_each_pair's_order": {"agree": 1, "disagree": 0}, "mean_difference": 10.5, "mean_absolute_difference_as_percent_of_the_mean_size": 9.6, "mean_absolute_difference_in_changes_between_members_as_percent_of_their_mean_size": 46.9}, "ωB97M-V in C-PCM against ωB97M-V": {"on_each_member's_sign": {"agree": 2, "disagree": 0}, "on_each_pair's_order": {"agree": 1, "disagree": 0}, "mean_difference": 8.65, "mean_absolute_difference_as_percent_of_the_mean_size": 7.9, "mean_absolute_difference_in_changes_between_members_as_percent_of_their_mean_size": 67.2}}}, {"quantity": "the free energy of the whole reaction with the neutral reagent, between separate molecules with no explicit water at 25 °C, in kJ/mol", "methods_and_checks": ["Each cluster is a free molecule, whose name gives the bond that breaks after a dash, or as atoms 1 and 2 of its SMILES, and one step's rate isn't a film's etch rate. The functionals' values are def2-TZVPD single points by PySCF 2.15.1, in SMD water unless another continuum is named, on B3LYP-D4's structures, which a learned potential proposed, and with B3LYP-D4's vibrations. Any CCSD(T) is Psi4 1.11's DLPNO, with MP2's correction to the basis limit and ωB97M-V's solvation. The separate reactants are the cluster alone, and the etchant with its waters, each at 1 mol/L but for water, which is pure.", "Against eight measured equilibria, ωB97M-V's net reactions are 28 kJ/mol (109%) too favourable for the four in which HF replaces a borate's OH, and 6 (47%) off on average for the rest."], "members": [{"member": "Si(SiH₃)(OH)₂–SiH₃", "ωB97M-V": -124.2, "PBE0-D3(BJ)": -107.9, "r²SCAN-D4": -117.3, "LC-ωPBE-D3(BJ)": -111.2, "CCSD(T)": -119.1, "ωB97M-V in C-PCM": -122.8}, {"member": "Si(SiH₃)F₂–SiH₃", "ωB97M-V": -115.8, "PBE0-D3(BJ)": -100.0, "r²SCAN-D4": -110.3, "LC-ωPBE-D3(BJ)": -102.3, "CCSD(T)": -111.7, "ωB97M-V in C-PCM": -114.1}], "agreement": {"margin": 4.0, "all methods": {"on_each_member's_sign": {"agree": 2, "disagree": 0}, "on_each_pair's_order": {"agree": 1, "disagree": 0}}, "PBE0-D3(BJ) against ωB97M-V": {"on_each_member's_sign": {"agree": 2, "disagree": 0}, "on_each_pair's_order": {"agree": 1, "disagree": 0}, "mean_difference": 16.0, "mean_absolute_difference_as_percent_of_the_mean_size": 13.4, "mean_absolute_difference_in_changes_between_members_as_percent_of_their_mean_size": 6.0}, "r²SCAN-D4 against ωB97M-V": {"on_each_member's_sign": {"agree": 2, "disagree": 0}, "on_each_pair's_order": {"agree": 1, "disagree": 0}, "mean_difference": 6.2, "mean_absolute_difference_as_percent_of_the_mean_size": 5.2, "mean_absolute_difference_in_changes_between_members_as_percent_of_their_mean_size": 16.7}, "LC-ωPBE-D3(BJ) against ωB97M-V": {"on_each_member's_sign": {"agree": 2, "disagree": 0}, "on_each_pair's_order": {"agree": 1, "disagree": 0}, "mean_difference": 13.2, "mean_absolute_difference_as_percent_of_the_mean_size": 11.0, "mean_absolute_difference_in_changes_between_members_as_percent_of_their_mean_size": 6.0}, "CCSD(T) against ωB97M-V": {"on_each_member's_sign": {"agree": 2, "disagree": 0}, "on_each_pair's_order": {"agree": 1, "disagree": 0}, "mean_difference": 4.6, "mean_absolute_difference_as_percent_of_the_mean_size": 3.8, "mean_absolute_difference_in_changes_between_members_as_percent_of_their_mean_size": 11.9}, "ωB97M-V in C-PCM against ωB97M-V": {"on_each_member's_sign": {"agree": 2, "disagree": 0}, "on_each_pair's_order": {"agree": 1, "disagree": 0}, "mean_difference": 1.55, "mean_absolute_difference_as_percent_of_the_mean_size": 1.3, "mean_absolute_difference_in_changes_between_members_as_percent_of_their_mean_size": 3.6}}}]}